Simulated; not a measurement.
{"formula": "NbSe2", "space_group": "P6_3/mmc", "property": "dilute substitutional solute", "of": {"solute": "Mn"}, "method": {"name": "r²SCAN+rVV10 supercell, relaxed in a fixed cell and corrected for its strain", "program": "dft", "known_error": "In pure non-magnetic metals, plain r²SCAN missed 22 measured heats of solution by 0.13 eV on average and up to 0.5, 32 changes of volume by 0.6 Å³ and up to 3.8, with transition metals' the worst, and 18 bindings with a vacancy by 0.07 eV and up to 0.2, and all three heats at saturation were 0.3 to 0.7 eV too high; no compound was checked; no magnet was checked in this functional."}, "notes": ["One atom of Mn took the place of one of Nb or Se in a ferromagnetic supercell of 54 atoms that repeats every 10.4 Å, and the atoms were relaxed in the fixed cell. Each of two unlike sites was calculated.", "The remaining notes are on the crystal's structure and ground state.", "r²SCAN+rVV10 can give a metal moments that are too large, or that the real one lacks, and can choose the wrong order."], "caution": "Some of these results are doubtful; see the notes after them.", "values": {"replaces": "Nb", "heat_of_solution_from_its_element_eV": -1.14, "chemical_potential_of_the_replaced_atom_for_that_heat_from_its_element_eV": -2.67, "heat_of_solution_at_saturation_eV": 0.57, "change_of_volume_Å3_per_solute_atom": -3.7, "solute_moment_μB": -3.2}, "structure": {"cell": {"a": 3.475, "c": 12.811}, "sites": [["Nb", "2b", 0, 0, 0.25], ["Se", "4f", "1/3", "2/3", 0.12]], "relaxed_in": "r²SCAN+rVV10", "starting_structure": "a measured one from the Crystallography Open Database"}, "ground_state": {"method": "r²SCAN+rVV10", "program": "dft", "energy_above_hull_meV_per_atom": 0, "magnetic_order": "ferromagnetic", "kind_of_order_is_decided_in_this_method": false}, "notes_on_the_results": {"notes": ["Its heat of solution on Nb is −1.14 eV, counted from antiferromagnetic δ-Mn (space group Im-3m, lower in r²SCAN+rVV10 than its usual form), so dissolving it gives off heat. That is for the growth of the host that favours the solute most, with a chemical potential, counted from the element at 0 K, of −2.67 eV for Nb, in equilibrium with solid NbSe₃ from the Materials Project. The heat would be 0.81 eV on Se, in the growth that favours each. So those differences needn't be site preferences. The Mn prefers the site of Nb to that of Se by 2.49 eV where the host is grown poorest in Nb, and the site of Nb to that of Se by 0.87 eV where it is poorest in Se. At saturation the heat on Nb is 0.57 eV, with chemical potentials, counted from the elements at 0 K, of −1.67 eV for Mn and −2.64 eV for Nb, in equilibrium with solid MnSe₂ (structure by analogy). That heat depends on how stable solid MnSe₂ really is, for which only a predicted structure was used. The higher the heat at saturation, the less dissolves.", "With the Mn on Nb, relaxing moves the nearest atoms: 6 Se by 0.08 Å inwards. The Mn stays on the site, and as nearest neighbours has 6 Se at 2.53 Å. By the cell's stress and the host's bulk modulus, each atom of Mn would shrink the crystal by 3.7 Å³, or 17% of a mean atom's volume. The Mn has a moment of 3.19 μB, against the host's. It changes the crystal's net moment by −6.83 μB.", "With the Mn on Se, a check fails. It changes the moments of atoms over 5.1 Å away by up to 0.6 μB, so the supercell has left the crystal's magnetic state. That bears only on a much dearer site's figure.", "No site between the atoms was calculated. Each cell was relaxed again after the Mn had been pushed 0.3 Å off its place, so that no symmetry could hold it. That lowered the cell's energy by 0.63 eV for the lone Mn on Se, and the results above are for that form. A lower form may still have been missed. Zero-point motion and the entropy of vibrations are left out.", "The remaining notes are on the crystal's structure and ground state.", "The magnetic order is undecided, since the lowest states are too close to rank with confidence.", "The gap depends on the order: in r²SCAN+rVV10 and on the same k-points, another state, with opposed spins and no net moment, has a gap of 0.22 eV."]}, "run_times": {"this_property": ["Choice of a supercell: 4 s on 16 vCPUs (AMD EPYC).", "r²SCAN+rVV10 single point, 11 runs (spin-polarised): from 12 s (6 atoms, 1,620 k-points) to 5.1 min (54 atoms, 180 k-points) on 16 vCPUs (AMD EPYC), summing to 24 min.", "r²SCAN+rVV10 single point (54 atoms, 180 k-points, spin-polarised): 12 min on 32 vCPUs (Intel Xeon).", "r²SCAN+rVV10 relaxation in a fixed cell, 7 runs (54 atoms, 3×3×3 k-mesh, spin-polarised): from 86 s (4 steps) to 26 min (23 steps) on 16 vCPUs (AMD EPYC), summing to 51 min.", "Together these used 27 vCPU-hours.", "Its runs, timed or not, include those on the perfect crystal, but not any shared ones behind its elements' energies and its competing phases."]}}